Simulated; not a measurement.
{"step": "H in the O vacancy + H on a nearby anion → the vacancy + H₂, in a cell of charge +2", "site": "a vacancy of O", "place": "1.3 Å into the amorphous In₃GaZn₂O₈ from interface 1, amorphous In₃GaZn₂O₈ under amorphous Al₂O₃", "stack": "amorphous Al₂O₃ on amorphous In₃GaZn₂O₈", "series": ["the reactions of one O vacancy (at O117, a vacancy of O) in a stack of amorphous Al₂O₃ on amorphous In₃GaZn₂O₈, by the reagent", "the step H in the O vacancy + H on a nearby anion → the vacancy + H₂, in a cell of charge +2, at the O vacancy of amorphous In₃GaZn₂O₈ in a stack of amorphous Al₂O₃ on amorphous In₃GaZn₂O₈, by its depth at interface 1, amorphous In₃GaZn₂O₈ under amorphous Al₂O₃", "H in the O vacancy + H on a nearby anion → the vacancy + H₂, in a cell of charge +2, at the vacancy that O117 leaves in a stack of amorphous Al₂O₃ on amorphous InGa₃Zn₂O₈, and in stacks made from the same glass, by the channel's share of In among In and Ga"], "model": "The clean cell has 270 atoms and is 11.0 × 11.0 Å in the plane. It repeats 15 Å of amorphous In₃GaZn₂O₈ and 12 Å of amorphous Al₂O₃, with no vacuum. The periodic stack has 15 Å of amorphous In₃GaZn₂O₈ and 12 Å of amorphous Al₂O₃, with two abrupt interfaces and no hydrogen. Both glasses were melted and quenched together, with walls to keep their cations from mixing, on the learned potential NEP89, and then annealed on the learned potential PET-MAD, while a restraint kept the layers from polarising along the normal. This one was chosen from 8 that r²SCAN relaxed, by their energies, gaps, built-in fields and odd coordinations. It was quenched as InGaZnO₄, and In then replaced half of the Ga, evenly in depth and on the sites with more neighbours. r²SCAN aged it by keeping whichever of 882 local disturbances lowered it, and relaxed its atoms and its period at a fixed area. The glass rearranged on that replacement, with atoms moving by up to 2.1 Å, so a site may have other neighbours than in the InGaZnO₄ stack. It is one model of many possible local structures.", "method": "Plane-wave PAW DFT in our DFT code, with waves that fade out about a cutoff of 510 eV and end at 561, the one k-point (¼, ¼, ¼) and 0.01 eV of Gaussian smearing. A model of springs sketched routes for this step, with its possible partners and the sides from which they meet. A learned potential followed those, and proposed 4 routes. The meta-GGA r²SCAN took a single point at each one's top, and relaxed the ends of each, with all atoms free in a fixed lattice. It ran a climbing-image nudged elastic band of five inner images on 2 of them, and the one with about the lowest top is given, with a preference for the named bonds and for low ends. The screened hybrid HSE06 then relaxed that route's ends and band again. The values in the double range-separated hybrid HISS are single points on HSE06's structures. A charge's periodic images are removed by this study's own solution of Komsa and Pasquarello's model for layered dielectrics. A band edge is the bulk's in the same functional, lined up by the potential in its layer. Every functional's start, top and end were solved with a search for lower electronic states. This is one step at one site of one model, and another mechanism can be lower. The energies have no vibrations, tunnelling or temperature.", "known_errors": "Against 10 measured activation energies of H₂'s reaction with dangling bonds and of the H's loss, with zero-point terms, HSE06 was 0.35 eV off on average (16% of their size). That missed our marks, but beat predicting no change between like cases. The others' mean misses were: HISS 0.36 eV (17%), r²SCAN 0.39 eV (18%). At the Si and Ge of a channel, its barriers counted from H₂ in the gas were on average 0.33 eV too low (21%), and its energies to free an H atom 0.48 eV too high (18%). Some of the measured barriers count from H₂ dissolved in the oxide, which could move that first error by 0.1 eV (6%) either way. Those are all in Si, SiGe, SiC or SiO₂, and no other material's, passivant's or step's energy was checked. In 162 cases drawn at random, a wider search from another seed found a top over 0.1 eV lower in r²SCAN for 11, by up to 1.05 eV (65% of its barrier). In 124 cases, VASP's r²SCAN barrier on the same structures differed by 0.01 eV on average (0.9%).", "notes": ["The two paths differ in whether Zn47–O240 and In31–O218 change, so some of the functionals' spread may come from that."], "conventions": "The reaction energy is the end's less the start's. Each is this route's own local minimum, with the reactants or the products side by side, and their lowest form can lie well under it. Atoms keep their numbers in the clean stack, but for added ones and the site's own H, which follow those, and z runs across the layers. Each near atom is given in one periodic image, so a bond may cross the cell's edge. An IAO charge is an atom's charge in our DFT code's intrinsic atomic orbitals. This thin cell's gap is wider than the bulk's, so it can hold a carrier on atoms that it would leave in a thick layer.", "bonds_in_HSE06": {"broken": ["Ga8–H271", "In25–H271", "O130–H272"], "formed": ["Ga8–O130", "O134–Al171", "H271–H272"]}, "barrier_eV": {"HSE06": 1.19, "HISS": 1.3, "r²SCAN": 1.15}, "reverse_barrier_eV": {"HSE06": 0.59, "HISS": 0.53, "r²SCAN": 0.77}, "reaction_energy_eV": {"HSE06": 0.61, "HISS": 0.77, "r²SCAN": 0.38}, "agreement_of_the_functionals": {"spread_of_the_barrier": "0.15 eV, or 13% of HSE06's barrier", "all_give_the_reaction_energy_one_sign": true}, "paths": {"HSE06": {"distance_along_it_angstrom": [0.0, 1.49, 3.05, 4.5, 5.77, 7.65, 8.81], "uncorrected_energy_eV": [0.0, 0.29, 1.21, 0.97, 0.8, 0.67, 0.6], "lengths_angstrom": {"Ga8–O130": [2.66, 2.83, 2.7, 2.09, 2.0, 1.97, 1.98], "Ga8–H271": [1.66, 1.64, 1.94, 2.54, 3.46, 4.26, 4.59], "In25–H271": [2.04, 2.21, 2.74, 2.73, 2.74, 2.86, 2.86], "In31–H271": [3.3, 3.53, 3.36, 3.37, 3.0, 3.02, 3.76], "O130–H272": [1.03, 0.97, 1.47, 2.0, 2.13, 3.28, 3.27], "O134–Al171": [2.52, 2.32, 2.26, 2.23, 2.15, 2.15, 2.17], "H271–H272": [3.16, 2.23, 0.86, 0.75, 0.74, 0.74, 0.75]}}, "r²SCAN": {"distance_along_it_angstrom": [0.0, 1.41, 2.9, 4.15, 5.96, 8.26, 9.3], "uncorrected_energy_eV": [0.0, 0.29, 1.16, 0.93, 0.73, 0.43, 0.37], "lengths_angstrom": {"Ga8–O130": [2.65, 2.85, 2.69, 2.76, 2.0, 1.97, 1.97], "Ga8–H271": [1.65, 1.63, 1.94, 2.54, 3.12, 4.26, 4.55], "In25–H271": [2.04, 2.23, 2.68, 2.62, 2.73, 2.8, 2.89], "In31–O218": [3.03, 3.16, 3.07, 2.84, 2.62, 2.38, 2.36], "In31–H271": [3.22, 3.48, 3.3, 3.36, 3.13, 3.03, 3.72], "Zn47–O240": [2.3, 2.27, 2.33, 2.36, 2.36, 2.56, 2.61], "O130–H272": [1.05, 0.97, 1.45, 2.38, 2.03, 2.99, 3.22], "O134–Al171": [2.53, 2.33, 2.26, 2.4, 2.16, 2.14, 2.14], "H271–H272": [3.17, 2.15, 0.87, 0.75, 0.74, 0.74, 0.75]}}}, "hydrogen's_vibrations_in_r²SCAN": {"moving_atoms_with_all_others_held": ["H271", "H272"], "harmonic_modes_per_cm": {"start": [780, 907, 1048, 1354, 1574, 2088], "top": ["430i", 391, 850, 1098, 1447, 2576], "end": [263, 315, 407, 479, 531, 4329]}, "zero_point_energy_to_add_eV": {"barrier": {"H": -0.086, "D": -0.061}, "reverse_barrier": {"H": 0.002, "D": 0.002}, "reaction_energy": {"H": -0.088, "D": -0.063}}}, "rates": {"about": "Estimates as (kT/h) exp(−barrier/kT), with any zero-point term above, and with no entropy or tunnelling. They are for atoms that already lie as at that end, so the supply of a reactant isn't in them. A barrier under 0.15 eV has none, nor has a path with no top between its ends, or an end that is held or that lies over a dip. The isotope ratio is from the harmonic partition functions of the modes above. An error of 0.1 eV is a factor of 18 at 125 °C, and of 6 at 400 °C.", "forward at 125 °C": {"log10_per_second": {"HSE06": -1.1, "HISS": -2.4, "r²SCAN": -0.5}, "spread_in_decades": 1.9, "rate_over_that_with_D_for_every_moving_H": 1.9}, "forward at 400 °C": {"log10_per_second": {"HSE06": 4.9, "HISS": 4.1, "r²SCAN": 5.2}, "spread_in_decades": 1.1, "rate_over_that_with_D_for_every_moving_H": 1.5}, "reverse at 125 °C": {"log10_per_second": {"HSE06": 5.4, "HISS": 6.2, "r²SCAN": 3.1}, "spread_in_decades": 3.1, "rate_over_that_with_D_for_every_moving_H": 1.8}, "reverse at 400 °C": {"log10_per_second": {"HSE06": 8.7, "HISS": 9.2, "r²SCAN": 7.4}, "spread_in_decades": 1.8, "rate_over_that_with_D_for_every_moving_H": 1.8}}, "electrons_in_HSE06": {"gap of amorphous In₃GaZn₂O₈, eV": 2.26, "start": {"iao_charges": {"H271": -0.19, "H272": 0.37, "Ga8": 0.99, "In25": 1.27, "In31": 1.27, "O130": -0.79}, "localised orbitals over the valence edge of amorphous In₃GaZn₂O₈": [{"eV": 4.39, "spin": "both", "filling": 0.0, "largest_shares": {"In25": 0.14, "H271": 0.06, "O106": 0.04, "Ga8": 0.04}}]}, "top": {"iao_charges": {"H271": -0.1, "H272": 0.18, "Ga8": 1.12, "In25": 1.32, "In31": 1.23, "O130": -0.87}, "localised orbitals over the valence edge of amorphous In₃GaZn₂O₈": [{"eV": 4.27, "spin": "both", "filling": 0.0, "largest_shares": {"In25": 0.21, "O225": 0.06, "O106": 0.06, "O229": 0.06}}]}, "end": {"iao_charges": {"H271": 0.0, "H272": 0.03, "Ga8": 1.14, "In25": 1.32, "In31": 1.26, "O130": -0.82}}}, "ends_in_HSE06": {"start": [{"atom": "H271", "bonds_angstrom": {"Ga8": 1.66, "In25": 2.043}, "bond_angles_degrees": [119.8]}, {"atom": "H272", "bonds_angstrom": {"O130": 1.034}}, {"atom": "Ga8", "bonds_angstrom": {"H271": 1.66, "O83": 1.806, "O253": 1.809, "O204": 1.825}, "bond_angles_degrees": [100.5, 101.6, 101.7, 112.8, 113.5, 126.1]}, {"atom": "In25", "bonds_angstrom": {"H271": 2.043, "O122": 2.101, "O229": 2.106, "O106": 2.132, "O225": 2.161}}, {"atom": "In31", "bonds_angstrom": {"O70": 2.004, "O112": 2.019, "O130": 2.041, "O206": 2.148}, "bond_angles_degrees": [88.3, 97.6, 100.6, 109.6, 125.9, 129.5]}, {"atom": "O130", "bonds_angstrom": {"H272": 1.034, "Al149": 1.793, "In31": 2.041}, "bond_angles_degrees": [106.8, 121.9, 124.8]}], "end": [{"atom": "H271", "bonds_angstrom": {"H272": 0.745}}, {"atom": "H272", "bonds_angstrom": {"H271": 0.745}}, {"atom": "Ga8", "bonds_angstrom": {"O253": 1.787, "O204": 1.812, "O83": 1.824, "O130": 1.975}, "bond_angles_degrees": [79.6, 102.8, 113.1, 114.0, 123.0, 124.9]}, {"atom": "In25", "bonds_angstrom": {"O106": 2.066, "O229": 2.072, "O122": 2.082, "O225": 2.15}, "bond_angles_degrees": [89.6, 98.1, 99.0, 112.6, 120.8, 124.0]}, {"atom": "In31", "bonds_angstrom": {"O70": 2.044, "O130": 2.052, "O112": 2.132, "O206": 2.139}, "bond_angles_degrees": [86.6, 93.0, 100.4, 112.5, 119.8, 143.0]}, {"atom": "O130", "bonds_angstrom": {"Al149": 1.811, "Ga8": 1.975, "In31": 2.052}, "bond_angles_degrees": [92.8, 112.9, 139.6]}]}, "near_atoms_in_HSE06_angstrom": {"start": {"H272": [0.81, 1.68, -1.14], "H271": [-0.23, -0.71, 0.65], "O130": [0.1, 1.62, -0.39], "Ga8": [1.4, -0.41, 0.74], "O204": [1.45, 1.07, 1.81], "Al149": [0.38, 2.32, 1.24], "In31": [-1.72, 1.5, -1.31], "O218": [0.42, -0.46, -2.71], "O253": [2.56, -0.32, -0.65], "O106": [-2.64, 0.58, 1.28], "In25": [-1.35, -0.73, 2.35], "O83": [1.97, -1.9, 1.59], "O70": [-2.51, -0.15, -2.12], "O225": [-1.04, -2.82, 1.89], "O102": [-0.68, -3.17, -1.42], "In39": [-1.17, -1.66, -2.94], "O134": [-1.12, 2.65, 2.09], "Ga7": [-0.58, -3.77, 0.34], "O229": [-0.11, 0.27, 3.73], "O78": [1.79, 2.07, -2.18], "Ga18": [3.35, 1.21, -1.32], "O112": [-2.63, 3.0, -0.31], "O105": [1.03, 3.88, 0.82], "Al179": [-2.97, 2.44, 1.34], "O246": [3.34, 2.53, -0.04], "Al172": [1.75, 0.84, 3.61], "O206": [-1.21, 2.15, -3.29], "In30": [0.76, 1.29, -3.88], "In40": [2.0, 3.88, -1.04], "Ga11": [-4.5, 0.17, 1.19], "Al171": [-0.71, 1.8, 4.43], "O264": [-4.13, -2.31, 1.71], "O122": [-2.69, -1.39, 3.84], "Zn43": [-4.48, -0.53, -2.15], "O193": [-5.09, -0.6, -0.34], "In36": [-2.81, 1.04, -4.26], "Zn44": [-5.01, -2.5, -0.13], "In14": [-3.38, -4.27, 1.67], "O138": [-4.25, -4.3, -0.22]}, "top, those over 0.1 Å from the start": {"H272": [0.0, 0.0, 0.0], "H271": [0.05, -0.83, 0.22], "O130": [0.04, 1.44, -0.24], "Ga8": [1.83, -0.3, 0.79], "In31": [-1.57, 1.65, -1.38], "O253": [2.77, -0.35, -0.7], "O106": [-2.59, 0.51, 1.38], "In25": [-1.41, -0.75, 2.53], "O70": [-2.55, 0.06, -2.2], "O225": [-0.98, -2.72, 1.88], "O134": [-1.1, 2.6, 2.27], "O78": [2.09, 2.1, -2.43], "Ga18": [3.43, 1.22, -1.41], "O206": [-1.09, 2.23, -3.35], "In40": [1.94, 3.73, -1.09], "Ga11": [-4.42, -0.06, 1.27], "O264": [-4.02, -2.09, 1.8], "O122": [-2.66, -1.44, 4.01], "Zn43": [-4.6, 0.0, -2.09], "Zn44": [-4.94, -2.48, -0.66], "In14": [-3.47, -4.11, 1.65], "O138": [-4.33, -4.23, -0.21]}, "end, those over 0.1 Å from the start": {"H272": [-2.38, -1.45, -0.46], "H271": [-2.6, -1.89, 0.09], "O130": [-0.07, 0.74, 0.3], "Ga8": [1.62, -0.19, 0.73], "O204": [1.68, 1.18, 1.91], "Al149": [0.32, 2.14, 1.38], "In31": [-1.19, 1.28, -1.34], "O218": [0.35, -0.31, -2.52], "O253": [2.72, -0.32, -0.67], "O106": [-2.71, 0.54, 1.45], "In25": [-1.42, -0.73, 2.43], "O83": [1.73, -1.84, 1.49], "O70": [-2.46, -0.07, -2.19], "In39": [-1.1, -1.65, -3.02], "O134": [-1.1, 2.57, 2.34], "O78": [1.9, 2.08, -2.27], "O112": [-2.22, 2.81, -0.28], "O105": [0.82, 3.7, 0.71], "Al179": [-2.88, 2.38, 1.34], "Al172": [1.82, 0.85, 3.7], "O206": [-1.05, 2.18, -3.28], "In30": [0.87, 1.33, -3.93], "O264": [-4.23, -2.32, 1.72], "Zn43": [-4.43, -0.43, -2.12], "Zn44": [-5.16, -2.4, -0.13], "In14": [-3.49, -4.28, 1.57], "O138": [-4.33, -4.13, -0.35]}}, "other_routes_in_r²SCAN": ["Its top lies 0.04 eV over the given one's."], "run_times": ["r²SCAN relaxation in our DFT code (270 atoms): 64 s on 16 vCPUs (AMD EPYC).", "r²SCAN single point with a search for lower states in our DFT code, 4 runs (270 to 271 atoms): 129 to 247 s each on 16 vCPUs (AMD EPYC, Intel Xeon).", "sketches of the reaction's routes from a model of springs: 4 s on 2 vCPUs (AMD EPYC).", "searches for saddles and their ends with a learned potential, and not DFT (271 atoms): 47 s on one shared H100.", "r²SCAN single point in our DFT code, 4 runs (271 atoms): 60 to 85 s each on 16 vCPUs (AMD EPYC).", "r²SCAN relaxation of a reaction's end in our DFT code, 8 runs (271 atoms): 114 to 272 s each on 16 vCPUs (AMD EPYC, Intel Xeon).", "r²SCAN elastic band in our DFT code, 2 runs (271 atoms): 1,390 to 2,657 s each on 16 vCPUs (AMD EPYC, Intel Xeon).", "HSE06 relaxation in our DFT code (270 atoms): 32 s on one H200.", "HSE06 single point with a search for lower states in our DFT code (270 atoms): 598 s on 32 vCPUs (AMD EPYC).", "HSE06 relaxation of a reaction's end in our DFT code, 2 runs (271 atoms): 18 to 23 s each on one H200.", "HSE06 elastic band in our DFT code (271 atoms): 200 s on one H200.", "HSE06 single point with a search for lower states in our DFT code, 3 runs (271 atoms): 36 to 43 s each on one H200.", "HISS single point with a search for lower states in our DFT code, 3 runs (271 atoms): 60 to 68 s each on one H200.", "HISS single point with a search for lower states in our DFT code (270 atoms): 909 s on 32 vCPUs (Intel Xeon).", "r²SCAN displacements of hydrogen in our DFT code, 3 runs (271 atoms): 273 to 478 s each on 16 vCPUs (AMD EPYC, Intel Xeon)."]}